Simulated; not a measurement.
{"material": "CuAl on AlGaN₂(000-1)", "family": "contacts to nitride semiconductors", "design": {"semiconductor": "AlGaN2", "face": "(000-1)", "contact": "CuAl"}, "name": "CuAl on AlGaN₂(000-1)", "semiconductor": "AlGaN2", "semiconductor_face": "(000-1)", "contact": "CuAl", "contact_structure": "relaxed from COD 9017528", "contact_space_group": "C2/m", "spin": "none, so any magnetic order is left out", "terminating_element": null, "segregated_element": null, "method": "Periodic cells of alternating semiconductor and contact, each with two interfaces and its own orientation of the contact, which takes the strain. The learned potential PET-MAD chose each cell's endings and arrangement. Our DFT code then relaxed all but the semiconductor's middle in r²SCAN (PAW, 480 eV). A barrier joins r²SCAN's Fermi level to the bulk's HSE06 band edges through the electrostatic potential in that middle, with spin–orbit coupling in the valence edge. It is the named face's, and the interface energy is the mean of that face's and the opposite one's. The interface energy is against the bulk semiconductor and the strained contact, whose strain energy is the learned potential's, at the chemical potentials given, which are in the middle of any range that is left free, and against the pure element for any added atoms. That with no reservoir has each cell at the potentials that favour it least, of those that the two crystals allow with the difference between the two mixed elements held as given. A relaxation has settled once its forces are under 0.12 eV/Å and the next step promises under 0.03 eV, or once they are under 0.35 eV/Å and two steps have gained under 0.03 eV.", "check_against_measurements": {"summary": "This method failed its comparison with measurements on such contacts. Against published electron barriers of 13 contacts on GaN and AlN, it was 1.16 eV off (root mean square), though studies of n-type and p-type layers differ by more than that among themselves. Within one study, the difference between two contacts was 1.00 eV off, which is worse than the 0.42 eV of predicting none. AlGaN₂, BN, most compounds and interface energies are unchecked. That comparison came before the search was made to favour stoichiometric faces, and a rerun of most of its cases was still worse than predicting none. The calculated gaps of GaN and AlN are 3.15 and 5.61 eV, against a measured 3.43 (Liu et al., MRS Proceedings) and 6.02 (Physical Review B 82, 075208, 2010). So these values are this method's, and aren't known to be a real contact's.", "properties": {}}, "notes": ["across this face the ordered alloy is a stack of pure planes, and each face is tried with only three of its four endings, so which parent compound's layer the contact meets, and a surplus of up to a plane, needn't be a preference", "on this polar face the barrier is rough, as the potential's slope in the semiconductor's middle is followed in a straight line to the face", "every interface is clean and at 0 K; the search lets the outer 3 to 4 Å of each crystal mix, which for a reactive metal can take up most or all of the contact, as that may be only 11 Å thick", "the search is short and can miss the lowest arrangement, and the barriers have no image lowering or band bending", "the k-mesh is shifted to leave out the zone's centre, so states at a band's very edge aren't sampled; a negative barrier means that the Fermi level lies in the band, and its size is rough", "VASP supplied the band edges' small steps from the k-mesh to the true extrema, and the spin–orbit shift", "the two mixed elements' chemical potentials differ as the energies of formation of AlN and GaN do, or as nearly as the contact allows", "in choosing the cells, any more or less N than a stoichiometric face has was priced at whichever end of the semiconductor's range of chemical potentials favours it least", "AlGaN₂ is an ordered crystal, which stands for the alloy with equal parts", "the search could add or remove outer atoms, so the element that meets the contact needn't be the one that usually ends this face"], "electron_barrier_eV": 2.24, "hole_barrier_eV": 1.94, "hse06_band_gap_eV": 4.18, "interface_energy_J_per_m2": 1.33, "interface_energy_with_no_reservoir_J_per_m2": 1.33, "values_are": "means over the cells", "cells_without_a_result": 0, "barrier_standard_error_eV": 0.19, "barrier_standard_error_is": "from the 0.27 eV by which such a contact's cells usually scatter", "chemical_potentials_against_the_elements_eV": {"Al": -0.48, "Ga": 0.0, "N": -2.03, "Cu": 0.0}, "cells": [{"contact_face": "(100)", "contact_strains_percent": [5.2, 2.3], "area_angstrom2": 60.0, "formula": "Al62Cu29Ga28N63", "electron_barrier_eV": 2.29, "hole_barrier_eV": 1.9, "interface_energy_J_per_m2": 1.3, "rough_electron_barrier_at_the_opposite_face_eV": 1.37, "k_mesh": [4, 4, 1], "largest_force_eV_per_angstrom": 0.106, "relaxation_settled": true, "thickest_mixed_layer_angstrom": 0.0, "contact_atoms": 56, "contact_atoms_over_3.6_angstrom_from_the_semiconductors": 36, "structure_from_the_learned_potential": {"lattice_angstrom": [[6.291, 5.448, 0.0], [-7.864, 2.724, 0.0], [-3.421, -1.101, 36.673]], "species": ["Al", "Al", "Cu", "Cu", "Al", "Al", "Cu", "Al", "Cu", "Cu", "Cu", "Cu", "Al", "Cu", "Cu", "Al", "Al", "Al", "N", "Al", "Al", "N", "N", "N", "N", "Al", "N", "Al", "N", "Al", "N", "Ga", "N", "Ga", "Ga", "N", "Ga", "N", "N", "N", "N", "Ga", "Ga", "Ga", "Al", "Al", "Al", "Al", "Al", "Al", "Al", "N", "N", "N", "N", "N", "N", "N", "Ga", "Ga", "Ga", "Ga", "Ga", "Ga", "Ga", "N", "N", "N", "N", "N", "N", "N", "Al", "Al", "Al", "Al", "Al", "Al", "Al", "N", "N", "N", "N", "N", "N", "N", "Ga", "Ga", "Ga", "Ga", "Ga", "Ga", "Ga", "N", "N", "N", "N", "N", "N", "N", "Al", "Al", "Al", "Al", "Al", "Al", "Al", "N", "N", "N", "N", "N", "N", "N", "Ga", "Ga", "Ga", "Ga", "Ga", "Ga", "Ga", "N", "N", "N", "N", "N", "N", "N", "Al", "Al", "Al", "Al", "Al", "Al", "Al", "N", "N", "N", "N", "N", "N", "N", "Al", "Al", "Cu", "Cu", "Al", "Al", "Cu", "Cu", "Cu", "Cu", "Al", "Al", "Cu", "Al", "Cu", "Al", "Al", "Al", "Cu", "Cu", "Cu", "Cu", "Al", "Al", "Al", "Al", "Cu", "Cu", "Cu", "Cu", "Al", "Al", "Al", "Al", "Cu", "Cu", "Al", "Al", "Cu", "Cu"], "cartesian_positions_angstrom": [[-1.698, 4.134, -15.062], [1.447, 6.858, -15.002], [-2.305, 1.654, -15.185], [0.84, 4.381, -15.088], [5.648, 5.234, -14.368], [2.438, 2.491, -14.35], [0.14, 2.06, -13.32], [-3.058, 5.704, -13.172], [3.239, 4.847, -13.391], [-0.598, 6.068, -13.506], [-3.851, 3.369, -13.523], [-1.488, 3.932, -12.572], [-6.199, 2.948, -12.991], [1.654, 6.594, -12.453], [0.98, 4.24, -12.664], [-2.229, 1.608, -12.761], [3.109, 5.415, -10.576], [-0.008, 5.415, -10.569], [-6.275, 3.668, -9.975], [-3.101, 5.416, -10.49], [-4.687, 2.724, -10.449], [-1.589, 0.884, -9.96], [0.007, 3.638, -9.83], [3.154, 3.614, -9.972], [-1.542, 6.372, -9.935], [1.542, 2.772, -10.53], [1.558, 6.346, -9.923], [0.011, 0.011, -10.412], [-3.156, 3.627, -9.848], [-1.56, 2.755, -10.383], [1.594, 2.73, -7.282], [3.153, 3.63, -7.954], [0.006, 0.013, -7.309], [-1.558, 6.359, -7.928], [1.568, 6.351, -7.92], [-1.568, 2.715, -7.286], [-3.146, 3.638, -7.877], [3.143, 5.441, -7.301], [0.001, 5.458, -7.27], [-4.725, 2.72, -7.286], [-3.137, 5.464, -7.291], [0.014, 3.641, -7.876], [-6.28, 3.651, -7.916], [-1.581, 0.901, -7.919], [-4.718, 2.719, -5.371], [-3.139, 5.454, -5.374], [-1.57, 2.724, -5.371], [0.002, 5.454, -5.363], [0.002, 0.002, -5.379], [1.585, 2.724, -5.367], [3.15, 5.442, -5.38], [-6.289, 3.628, -4.825], [3.154, 3.632, -4.818], [-3.147, 3.632, -4.826], [-1.571, 6.362, -4.819], [-1.574, 0.908, -4.826], [0.005, 3.632, -4.825], [1.582, 6.352, -4.822], [-6.291, 3.632, -2.846], [3.145, 3.632, -2.846], [-3.145, 3.632, -2.846], [-1.573, 6.356, -2.846], [-1.573, 0.908, -2.846], [0.0, 3.632, -2.846], [1.573, 6.356, -2.846], [-4.718, 2.724, -2.178], [-3.145, 5.448, -2.178], [-1.573, 2.724, -2.178], [0.0, 5.448, -2.178], [0.0, 0.0, -2.178], [1.573, 2.724, -2.178], [3.145, 5.448, -2.178], [-4.718, 2.724, -0.286], [-3.145, 5.448, -0.286], [-1.573, 2.724, -0.286], [0.0, 5.448, -0.286], [0.0, 0.0, -0.286], [1.573, 2.724, -0.286], [3.145, 5.448, -0.286], [-6.291, 3.632, 0.286], [3.145, 3.632, 0.286], [-3.145, 3.632, 0.286], [-1.573, 6.356, 0.286], [-1.573, 0.908, 0.286], [0.0, 3.632, 0.286], [1.573, 6.356, 0.286], [-6.291, 3.632, 2.252], [3.145, 3.632, 2.252], [-3.145, 3.632, 2.252], [-1.573, 6.356, 2.252], [-1.573, 0.908, 2.252], [0.0, 3.632, 2.252], [1.573, 6.356, 2.252], [-4.718, 2.724, 2.919], [-3.145, 5.448, 2.919], [-1.573, 2.724, 2.919], [0.0, 5.448, 2.919], [0.0, 0.0, 2.919], [1.573, 2.724, 2.919], [3.145, 5.448, 2.919], [-4.715, 2.724, 4.815], [-3.145, 5.45, 4.81], [-1.57, 2.722, 4.809], [-0.0, 5.449, 4.81], [-0.0, -0.0, 4.808], [1.574, 2.724, 4.807], [3.148, 5.449, 4.809], [-6.296, 3.633, 5.386], [3.144, 3.635, 5.394], [-3.139, 3.636, 5.386], [-1.576, 6.358, 5.397], [-1.57, 0.904, 5.399], [0.002, 3.63, 5.383], [1.574, 6.35, 5.387], [-6.295, 3.638, 7.34], [-0.003, 3.629, 7.334], [3.138, 3.648, 7.351], [-3.134, 3.641, 7.342], [1.574, 6.341, 7.344], [-1.558, 0.904, 7.359], [-1.585, 6.355, 7.357], [-4.717, 2.723, 7.949], [-0.014, 5.439, 8.005], [-1.564, 2.719, 8.015], [1.569, 2.731, 8.027], [-3.17, 5.46, 8.036], [3.161, 5.46, 8.049], [-1.557, 8.164, 8.058], [-4.676, 2.692, 9.806], [-0.003, 5.411, 9.892], [1.542, 2.749, 9.91], [-1.549, 2.747, 9.907], [-3.226, 5.436, 9.926], [-1.524, 8.139, 9.948], [3.155, 5.509, 9.947], [1.537, 6.372, 10.405], [-3.155, 3.612, 10.398], [-6.208, 3.641, 10.47], [-1.624, 6.295, 10.511], [-0.005, 3.63, 10.533], [-1.485, 0.922, 10.55], [3.075, 3.701, 10.566], [-5.648, 3.572, 12.244], [-1.673, 5.844, 12.332], [0.943, 6.362, 12.289], [-2.875, 3.252, 12.312], [-1.126, 1.177, 12.402], [2.585, 4.013, 12.391], [-0.075, 3.709, 12.659], [3.003, 6.402, 13.49], [-3.985, 5.011, 13.531], [-0.942, 7.79, 13.552], [4.477, 4.695, 14.329], [1.162, 2.156, 14.316], [-4.893, 2.775, 14.637], [0.781, 5.668, 14.595], [-1.786, 5.507, 14.844], [-2.275, 2.978, 14.632], [-4.175, 5.079, 15.845], [-0.973, 7.803, 15.865], [2.935, 6.426, 15.894], [-0.204, 3.714, 15.793], [4.523, 4.606, 16.911], [1.36, 1.913, 16.908], [1.93, 4.417, 17.013], [-1.208, 1.7, 17.005], [-1.693, 5.406, 17.376], [-4.811, 2.698, 17.304], [-4.268, 5.218, 18.204], [-1.118, 7.961, 18.201], [2.99, 6.386, 18.343], [-0.161, 3.658, 18.337], [0.429, 6.181, 19.037], [-2.743, 3.44, 19.104], [4.637, 4.481, 19.506], [1.49, 1.764, 19.508], [2.04, 4.298, 19.695], [-1.1, 1.567, 19.68], [2.932, 6.468, 20.783], [-0.236, 3.725, 20.772], [-4.218, 5.187, 20.675], [-1.084, 7.896, 20.66]]}, "structure_relaxed_in_r2scan": {"lattice_angstrom": [[6.291, 5.448, 0.0], [-7.864, 2.724, 0.0], [-3.54, -0.877, 36.849]], "species": ["Al", "Al", "Cu", "Cu", "Al", "Al", "Cu", "Al", "Cu", "Cu", "Cu", "Cu", "Al", "Cu", "Cu", "Al", "Al", "Al", "N", "Al", "Al", "N", "N", "N", "N", "Al", "N", "Al", "N", "Al", "N", "Ga", "N", "Ga", "Ga", "N", "Ga", "N", "N", "N", "N", "Ga", "Ga", "Ga", "Al", "Al", "Al", "Al", "Al", "Al", "Al", "N", "N", "N", "N", "N", "N", "N", "Ga", "Ga", "Ga", "Ga", "Ga", "Ga", "Ga", "N", "N", "N", "N", "N", "N", "N", "Al", "Al", "Al", "Al", "Al", "Al", "Al", "N", "N", "N", "N", "N", "N", "N", "Ga", "Ga", "Ga", "Ga", "Ga", "Ga", "Ga", "N", "N", "N", "N", "N", "N", "N", "Al", "Al", "Al", "Al", "Al", "Al", "Al", "N", "N", "N", "N", "N", "N", "N", "Ga", "Ga", "Ga", "Ga", "Ga", "Ga", "Ga", "N", "N", "N", "N", "N", "N", "N", "Al", "Al", "Al", "Al", "Al", "Al", "Al", "N", "N", "N", "N", "N", "N", "N", "Al", "Al", "Cu", "Cu", "Al", "Al", "Cu", "Cu", "Cu", "Cu", "Al", "Al", "Cu", "Al", "Cu", "Al", "Al", "Al", "Cu", "Cu", "Cu", "Cu", "Al", "Al", "Al", "Al", "Cu", "Cu", "Cu", "Cu", "Al", "Al", "Al", "Al", "Cu", "Cu", "Al", "Al", "Cu", "Cu"], "cartesian_positions_angstrom": [[-1.655, 4.018, -15.111], [1.502, 6.727, -15.08], [-2.232, 1.487, -15.259], [0.91, 4.246, -15.18], [5.754, 5.104, -14.424], [2.521, 2.416, -14.362], [0.245, 1.969, -13.378], [-2.996, 5.634, -13.119], [3.297, 4.823, -13.602], [-0.504, 5.935, -13.662], [-3.756, 3.281, -13.748], [-1.395, 3.845, -12.647], [-6.123, 2.844, -13.004], [1.743, 6.531, -12.551], [1.078, 4.166, -12.701], [-2.148, 1.557, -12.819], [3.088, 5.444, -10.553], [0.003, 5.424, -10.59], [-6.283, 3.679, -9.894], [-3.128, 5.437, -10.52], [-4.735, 2.698, -10.481], [-1.578, 0.891, -9.965], [-0.012, 3.643, -9.842], [3.134, 3.633, -9.955], [-1.55, 6.379, -9.946], [1.528, 2.761, -10.529], [1.546, 6.342, -9.856], [0.041, 0.026, -10.477], [-3.187, 3.63, -9.873], [-1.587, 2.765, -10.431], [1.58, 2.74, -7.262], [3.138, 3.638, -7.97], [-0.005, 0.008, -7.293], [-1.563, 6.363, -7.963], [1.557, 6.354, -7.913], [-1.585, 2.718, -7.282], [-3.166, 3.637, -7.921], [3.144, 5.447, -7.283], [-0.016, 5.457, -7.253], [-4.732, 2.728, -7.259], [-3.146, 5.465, -7.294], [-0.0, 3.645, -7.903], [-6.289, 3.656, -7.922], [-1.584, 0.904, -7.953], [-4.723, 2.728, -5.37], [-3.148, 5.457, -5.39], [-1.579, 2.724, -5.382], [-0.008, 5.454, -5.368], [-0.005, 0.004, -5.387], [1.574, 2.73, -5.372], [3.145, 5.448, -5.383], [-6.297, 3.636, -4.808], [3.146, 3.636, -4.807], [-3.148, 3.639, -4.813], [-1.579, 6.364, -4.808], [-1.576, 0.91, -4.812], [-0.005, 3.634, -4.809], [1.572, 6.357, -4.807], [-6.291, 3.632, -2.846], [3.145, 3.632, -2.846], [-3.145, 3.632, -2.846], [-1.573, 6.356, -2.846], [-1.573, 0.908, -2.846], [0.0, 3.632, -2.846], [1.573, 6.356, -2.846], [-4.718, 2.724, -2.178], [-3.145, 5.448, -2.178], [-1.573, 2.724, -2.178], [0.0, 5.448, -2.178], [0.0, 0.0, -2.178], [1.573, 2.724, -2.178], [3.145, 5.448, -2.178], [-4.718, 2.724, -0.286], [-3.145, 5.448, -0.286], [-1.573, 2.724, -0.286], [0.0, 5.448, -0.286], [0.0, 0.0, -0.286], [1.573, 2.724, -0.286], [3.145, 5.448, -0.286], [-6.291, 3.632, 0.286], [3.145, 3.632, 0.286], [-3.145, 3.632, 0.286], [-1.573, 6.356, 0.286], [-1.573, 0.908, 0.286], [0.0, 3.632, 0.286], [1.573, 6.356, 0.286], [-6.291, 3.632, 2.252], [3.145, 3.632, 2.252], [-3.145, 3.632, 2.252], [-1.573, 6.356, 2.252], [-1.573, 0.908, 2.252], [0.0, 3.632, 2.252], [1.573, 6.356, 2.252], [-4.718, 2.724, 2.919], [-3.145, 5.448, 2.919], [-1.573, 2.724, 2.919], [0.0, 5.448, 2.919], [0.0, 0.0, 2.919], [1.573, 2.724, 2.919], [3.145, 5.448, 2.919], [-4.717, 2.719, 4.824], [-3.146, 5.445, 4.817], [-1.572, 2.717, 4.817], [-0.002, 5.443, 4.818], [-0.001, -0.006, 4.814], [1.572, 2.72, 4.814], [3.146, 5.443, 4.816], [-6.296, 3.63, 5.379], [3.143, 3.629, 5.386], [-3.14, 3.631, 5.379], [-1.577, 6.353, 5.39], [-1.57, 0.899, 5.39], [0.001, 3.625, 5.376], [1.574, 6.344, 5.38], [-6.296, 3.628, 7.344], [-0.002, 3.617, 7.339], [3.138, 3.637, 7.354], [-3.134, 3.628, 7.35], [1.571, 6.33, 7.349], [-1.557, 0.891, 7.361], [-1.588, 6.344, 7.362], [-4.718, 2.711, 7.934], [-0.017, 5.427, 7.99], [-1.562, 2.705, 7.998], [1.571, 2.72, 8.011], [-3.172, 5.446, 8.02], [3.16, 5.449, 8.031], [-1.556, 8.153, 8.045], [-4.68, 2.676, 9.804], [-0.012, 5.399, 9.89], [1.547, 2.74, 9.909], [-1.553, 2.726, 9.906], [-3.226, 5.412, 9.927], [-1.524, 8.126, 9.952], [3.15, 5.492, 9.942], [1.529, 6.354, 10.379], [-3.151, 3.582, 10.368], [-6.203, 3.634, 10.454], [-1.632, 6.277, 10.488], [-0.007, 3.616, 10.493], [-1.49, 0.902, 10.535], [3.079, 3.689, 10.552], [-5.647, 3.562, 12.239], [-1.677, 5.916, 12.333], [0.993, 6.311, 12.298], [-2.944, 3.241, 12.311], [-1.148, 1.155, 12.396], [2.621, 4.008, 12.395], [-0.03, 3.644, 12.576], [3.015, 6.398, 13.545], [-3.94, 5.027, 13.544], [-0.912, 7.807, 13.566], [4.526, 4.681, 14.319], [1.191, 2.166, 14.309], [-4.826, 2.778, 14.639], [0.797, 5.686, 14.614], [-1.735, 5.496, 14.871], [-2.225, 2.996, 14.603], [-4.188, 5.119, 15.852], [-0.956, 7.868, 15.865], [2.934, 6.486, 15.943], [-0.186, 3.738, 15.831], [4.502, 4.673, 16.934], [1.342, 1.993, 16.941], [1.935, 4.472, 17.102], [-1.208, 1.743, 17.074], [-1.707, 5.46, 17.413], [-4.824, 2.75, 17.331], [-4.26, 5.25, 18.204], [-1.095, 7.984, 18.192], [2.991, 6.456, 18.404], [-0.16, 3.715, 18.368], [0.448, 6.208, 19.097], [-2.726, 3.483, 19.149], [4.616, 4.539, 19.498], [1.47, 1.82, 19.522], [2.05, 4.346, 19.807], [-1.1, 1.605, 19.78], [2.922, 6.534, 20.857], [-0.264, 3.79, 20.786], [-4.215, 5.203, 20.663], [-1.069, 7.895, 20.619]]}}, {"contact_face": "(100)", "contact_strains_percent": [5.2, 2.3], "area_angstrom2": 60.0, "formula": "Al60Cu26Ga28N63", "electron_barrier_eV": 2.2, "hole_barrier_eV": 1.98, "interface_energy_J_per_m2": 1.36, "rough_electron_barrier_at_the_opposite_face_eV": 1.42, "k_mesh": [4, 4, 1], "largest_force_eV_per_angstrom": 0.089, "relaxation_settled": true, "thickest_mixed_layer_angstrom": 0.0, "contact_atoms": 51, "contact_atoms_over_3.6_angstrom_from_the_semiconductors": 30, "structure_from_the_learned_potential": {"lattice_angstrom": [[6.291, 5.448, 0.0], [-7.864, 2.724, 0.0], [3.92, 1.029, 35.561]], "species": ["Al", "Cu", "Cu", "Al", "Al", "Al", "Cu", "Cu", "Cu", "Cu", "Al", "Al", "Al", "Al", "Al", "N", "N", "N", "N", "N", "N", "N", "Al", "Al", "Al", "Ga", "Ga", "Ga", "N", "N", "N", "N", "Ga", "N", "N", "N", "Ga", "Ga", "Ga", "Al", "Al", "Al", "Al", "Al", "Al", "Al", "N", "N", "N", "N", "N", "N", "N", "Ga", "Ga", "Ga", "Ga", "Ga", "Ga", "Ga", "N", "N", "N", "N", "N", "N", "N", "Al", "Al", "Al", "Al", "Al", "Al", "Al", "N", "N", "N", "N", "N", "N", "N", "Ga", "Ga", "Ga", "Ga", "Ga", "Ga", "Ga", "N", "N", "N", "N", "N", "N", "N", "Al", "Al", "Al", "Al", "Al", "Al", "Al", "N", "N", "N", "N", "N", "N", "N", "Ga", "Ga", "Ga", "Ga", "Ga", "Ga", "Ga", "N", "N", "N", "N", "N", "N", "N", "Al", "Al", "Al", "Al", "Al", "Al", "Al", "N", "N", "N", "N", "N", "N", "N", "Al", "Al", "Cu", "Cu", "Al", "Al", "Cu", "Cu", "Cu", "Cu", "Al", "Al", "Cu", "Al", "Cu", "Al", "Al", "Al", "Cu", "Cu", "Cu", "Cu", "Al", "Al", "Al", "Al", "Cu", "Cu", "Cu", "Cu", "Al", "Al", "Al", "Al", "Cu", "Cu", "Al", "Al", "Cu", "Cu"], "cartesian_positions_angstrom": [[-3.068, 5.411, -13.616], [2.366, 1.914, -13.658], [-1.584, 3.271, -13.783], [0.827, 3.885, -13.718], [-6.835, 2.351, -13.361], [-2.108, 0.769, -13.262], [0.059, 1.733, -12.572], [-3.674, 3.054, -12.509], [3.047, 4.145, -12.479], [-0.813, 5.473, -12.608], [1.545, 6.244, -12.679], [-3.097, 5.466, -10.635], [-1.493, 2.689, -10.601], [0.008, 0.07, -10.539], [1.522, 2.679, -10.564], [-3.093, 3.634, -10.033], [-1.599, 6.412, -9.914], [3.138, 3.587, -10.018], [1.574, 6.336, -9.836], [-1.583, 0.914, -9.884], [0.008, 3.625, -9.88], [-6.268, 3.626, -9.871], [3.154, 5.454, -10.385], [-4.725, 2.698, -10.35], [-0.017, 5.448, -10.342], [-1.568, 0.913, -7.909], [-0.0, 3.62, -7.908], [-6.293, 3.635, -7.898], [3.155, 5.422, -7.291], [-0.024, 5.448, -7.285], [-4.696, 2.736, -7.297], [-3.149, 5.442, -7.306], [1.573, 6.347, -7.844], [1.577, 2.726, -7.279], [-1.575, 2.724, -7.28], [-0.0, 0.009, -7.268], [-3.117, 3.638, -7.952], [3.142, 3.607, -7.947], [-1.593, 6.381, -7.924], [-4.71, 2.731, -5.374], [-3.146, 5.446, -5.379], [-1.574, 2.725, -5.369], [-0.008, 5.448, -5.37], [0.002, 0.001, -5.363], [1.576, 2.726, -5.368], [3.152, 5.438, -5.372], [-6.286, 3.632, -4.822], [3.149, 3.628, -4.819], [-3.144, 3.634, -4.82], [-1.578, 6.354, -4.82], [-1.574, 0.908, -4.82], [-0.0, 3.632, -4.821], [1.575, 6.356, -4.834], [-6.291, 3.632, -2.846], [3.145, 3.632, -2.846], [-3.145, 3.632, -2.846], [-1.573, 6.356, -2.846], [-1.573, 0.908, -2.846], [0.0, 3.632, -2.846], [1.573, 6.356, -2.846], [-4.718, 2.724, -2.178], [-3.145, 5.448, -2.178], [-1.573, 2.724, -2.178], [0.0, 5.448, -2.178], [0.0, 0.0, -2.178], [1.573, 2.724, -2.178], [3.145, 5.448, -2.178], [-4.718, 2.724, -0.286], [-3.145, 5.448, -0.286], [-1.573, 2.724, -0.286], [0.0, 5.448, -0.286], [0.0, 0.0, -0.286], [1.573, 2.724, -0.286], [3.145, 5.448, -0.286], [-6.291, 3.632, 0.286], [3.145, 3.632, 0.286], [-3.145, 3.632, 0.286], [-1.573, 6.356, 0.286], [-1.573, 0.908, 0.286], [0.0, 3.632, 0.286], [1.573, 6.356, 0.286], [-6.291, 3.632, 2.252], [3.145, 3.632, 2.252], [-3.145, 3.632, 2.252], [-1.573, 6.356, 2.252], [-1.573, 0.908, 2.252], [0.0, 3.632, 2.252], [1.573, 6.356, 2.252], [-4.718, 2.724, 2.919], [-3.145, 5.448, 2.919], [-1.573, 2.724, 2.919], [0.0, 5.448, 2.919], [0.0, 0.0, 2.919], [1.573, 2.724, 2.919], [3.145, 5.448, 2.919], [-4.714, 2.725, 4.806], [-3.146, 5.447, 4.813], [-1.574, 2.722, 4.807], [-0.002, 5.45, 4.811], [0.003, -0.002, 4.81], [1.577, 2.726, 4.809], [3.147, 5.449, 4.812], [-6.285, 3.631, 5.384], [3.148, 3.634, 5.394], [-3.144, 3.628, 5.401], [-1.577, 6.355, 5.394], [-1.57, 0.907, 5.39], [-0.004, 3.63, 5.378], [1.572, 6.36, 5.389], [-6.277, 3.638, 7.334], [-0.008, 3.627, 7.326], [1.564, 6.37, 7.343], [-1.563, 0.906, 7.345], [-3.142, 3.627, 7.362], [-1.586, 6.348, 7.356], [3.149, 3.639, 7.357], [-0.001, 5.438, 7.991], [1.563, 2.73, 7.991], [3.139, 5.474, 8.011], [-7.841, 2.728, 8.011], [-1.566, 2.713, 8.038], [-3.157, 5.433, 8.041], [-4.72, 2.732, 8.057], [-0.053, 5.409, 9.867], [1.565, 2.792, 9.866], [3.118, 5.468, 9.89], [-7.791, 2.71, 9.886], [-1.516, 2.68, 9.924], [-4.714, 2.753, 9.948], [-3.166, 5.444, 9.953], [3.128, 3.673, 10.417], [-1.584, 6.351, 10.42], [1.491, 6.375, 10.497], [-0.002, 3.631, 10.519], [-1.528, 0.835, 10.496], [-6.261, 3.723, 10.542], [-3.096, 3.562, 10.561], [4.858, 5.625, 12.242], [1.05, 6.266, 12.322], [2.669, 4.11, 12.287], [-1.671, 5.877, 12.326], [1.613, 1.542, 12.378], [-2.736, 3.377, 12.42], [0.01, 3.738, 12.657], [-3.964, 5.169, 13.486], [-0.846, 7.784, 13.549], [-3.206, 1.068, 13.569], [-0.719, 1.851, 14.288], [-4.73, 3.026, 14.365], [4.655, 4.722, 14.67], [2.134, 3.971, 14.62], [0.7, 6.099, 14.834], [-1.723, 5.267, 14.649], [-0.857, 7.949, 15.868], [3.099, 6.547, 15.875], [-4.0, 5.205, 15.885], [-0.06, 3.822, 15.799], [-4.786, 2.914, 16.956], [-0.835, 1.576, 16.929], [1.616, 2.347, 16.999], [-2.297, 3.698, 16.982], [0.664, 5.955, 17.388], [4.617, 4.597, 17.33], [-0.805, 8.072, 18.226], [3.154, 6.712, 18.208], [-4.005, 5.144, 18.297], [-0.082, 3.773, 18.358], [2.364, 4.504, 19.162], [-1.537, 5.874, 19.222], [-4.855, 2.709, 19.578], [-0.925, 1.323, 19.565], [1.54, 2.119, 19.644], [-2.389, 3.486, 19.608], [-3.957, 5.296, 20.627], [-0.077, 3.835, 20.765], [-0.807, 7.956, 20.676], [3.07, 6.595, 20.612]]}, "structure_relaxed_in_r2scan": {"lattice_angstrom": [[6.291, 5.448, 0.0], [-7.864, 2.724, 0.0], [4.097, 1.04, 35.662]], "species": ["Al", "Cu", "Cu", "Al", "Al", "Al", "Cu", "Cu", "Cu", "Cu", "Al", "Al", "Al", "Al", "Al", "N", "N", "N", "N", "N", "N", "N", "Al", "Al", "Al", "Ga", "Ga", "Ga", "N", "N", "N", "N", "Ga", "N", "N", "N", "Ga", "Ga", "Ga", "Al", "Al", "Al", "Al", "Al", "Al", "Al", "N", "N", "N", "N", "N", "N", "N", "Ga", "Ga", "Ga", "Ga", "Ga", "Ga", "Ga", "N", "N", "N", "N", "N", "N", "N", "Al", "Al", "Al", "Al", "Al", "Al", "Al", "N", "N", "N", "N", "N", "N", "N", "Ga", "Ga", "Ga", "Ga", "Ga", "Ga", "Ga", "N", "N", "N", "N", "N", "N", "N", "Al", "Al", "Al", "Al", "Al", "Al", "Al", "N", "N", "N", "N", "N", "N", "N", "Ga", "Ga", "Ga", "Ga", "Ga", "Ga", "Ga", "N", "N", "N", "N", "N", "N", "N", "Al", "Al", "Al", "Al", "Al", "Al", "Al", "N", "N", "N", "N", "N", "N", "N", "Al", "Al", "Cu", "Cu", "Al", "Al", "Cu", "Cu", "Cu", "Cu", "Al", "Al", "Cu", "Al", "Cu", "Al", "Al", "Al", "Cu", "Cu", "Cu", "Cu", "Al", "Al", "Al", "Al", "Cu", "Cu", "Cu", "Cu", "Al", "Al", "Al", "Al", "Cu", "Cu", "Al", "Al", "Cu", "Cu"], "cartesian_positions_angstrom": [[-3.19, 5.499, -13.604], [2.243, 2.019, -13.792], [-1.696, 3.379, -13.799], [0.712, 3.979, -13.792], [-6.986, 2.42, -13.396], [-2.265, 0.873, -13.397], [-0.063, 1.805, -12.585], [-3.902, 3.158, -12.639], [2.896, 4.283, -12.634], [-0.882, 5.543, -12.672], [1.444, 6.353, -12.661], [-3.115, 5.445, -10.596], [-1.496, 2.694, -10.579], [0.016, 0.079, -10.557], [1.52, 2.68, -10.598], [-3.07, 3.634, -9.941], [-1.601, 6.416, -9.913], [3.136, 3.574, -9.959], [1.573, 6.341, -9.851], [-1.591, 0.897, -9.893], [0.016, 3.64, -9.878], [-6.262, 3.625, -9.878], [3.144, 5.426, -10.439], [-4.694, 2.72, -10.411], [-0.026, 5.453, -10.392], [-1.571, 0.906, -7.936], [0.006, 3.624, -7.929], [-6.285, 3.634, -7.93], [3.151, 5.423, -7.281], [-0.018, 5.452, -7.276], [-4.695, 2.732, -7.282], [-3.146, 5.446, -7.284], [1.575, 6.349, -7.888], [1.578, 2.723, -7.268], [-1.566, 2.718, -7.269], [0.003, 0.009, -7.266], [-3.111, 3.636, -7.959], [3.142, 3.604, -7.966], [-1.591, 6.379, -7.944], [-4.71, 2.728, -5.383], [-3.145, 5.447, -5.385], [-1.571, 2.722, -5.378], [-0.006, 5.448, -5.38], [0.002, 0.001, -5.377], [1.576, 2.724, -5.377], [3.15, 5.438, -5.382], [-6.286, 3.63, -4.808], [3.148, 3.628, -4.806], [-3.141, 3.633, -4.808], [-1.575, 6.357, -4.808], [-1.573, 0.906, -4.807], [0.002, 3.632, -4.808], [1.575, 6.355, -4.816], [-6.291, 3.632, -2.846], [3.145, 3.632, -2.846], [-3.145, 3.632, -2.846], [-1.573, 6.356, -2.846], [-1.573, 0.908, -2.846], [0.0, 3.632, -2.846], [1.573, 6.356, -2.846], [-4.718, 2.724, -2.178], [-3.145, 5.448, -2.178], [-1.573, 2.724, -2.178], [0.0, 5.448, -2.178], [0.0, 0.0, -2.178], [1.573, 2.724, -2.178], [3.145, 5.448, -2.178], [-4.718, 2.724, -0.286], [-3.145, 5.448, -0.286], [-1.573, 2.724, -0.286], [0.0, 5.448, -0.286], [0.0, 0.0, -0.286], [1.573, 2.724, -0.286], [3.145, 5.448, -0.286], [-6.291, 3.632, 0.286], [3.145, 3.632, 0.286], [-3.145, 3.632, 0.286], [-1.573, 6.356, 0.286], [-1.573, 0.908, 0.286], [0.0, 3.632, 0.286], [1.573, 6.356, 0.286], [-6.291, 3.632, 2.252], [3.145, 3.632, 2.252], [-3.145, 3.632, 2.252], [-1.573, 6.356, 2.252], [-1.573, 0.908, 2.252], [0.0, 3.632, 2.252], [1.573, 6.356, 2.252], [-4.718, 2.724, 2.919], [-3.145, 5.448, 2.919], [-1.573, 2.724, 2.919], [0.0, 5.448, 2.919], [0.0, 0.0, 2.919], [1.573, 2.724, 2.919], [3.145, 5.448, 2.919], [-4.719, 2.722, 4.812], [-3.151, 5.446, 4.819], [-1.578, 2.72, 4.814], [-0.007, 5.448, 4.818], [-0.002, -0.005, 4.816], [1.571, 2.724, 4.816], [3.142, 5.447, 4.818], [-6.29, 3.629, 5.376], [3.143, 3.633, 5.387], [-3.149, 3.627, 5.39], [-1.582, 6.353, 5.387], [-1.573, 0.905, 5.384], [-0.008, 3.628, 5.37], [1.568, 6.358, 5.382], [-6.285, 3.632, 7.336], [-0.017, 3.621, 7.33], [1.558, 6.365, 7.349], [-1.57, 0.898, 7.349], [-3.152, 3.621, 7.361], [-1.594, 6.343, 7.361], [3.142, 3.635, 7.36], [-0.009, 5.434, 7.971], [1.558, 2.723, 7.971], [3.133, 5.467, 8.001], [-7.847, 2.722, 7.998], [-1.578, 2.706, 8.016], [-3.166, 5.427, 8.024], [-4.728, 2.728, 8.039], [-0.065, 5.404, 9.862], [1.555, 2.782, 9.859], [3.109, 5.46, 9.898], [-7.802, 2.697, 9.891], [-1.531, 2.674, 9.916], [-4.727, 2.745, 9.945], [-3.177, 5.436, 9.952], [3.114, 3.664, 10.398], [-1.598, 6.333, 10.393], [1.476, 6.37, 10.469], [-0.014, 3.622, 10.455], [-1.532, 0.831, 10.476], [-6.268, 3.718, 10.531], [-3.109, 3.555, 10.544], [4.84, 5.661, 12.244], [1.077, 6.257, 12.309], [2.693, 4.09, 12.301], [-1.647, 5.911, 12.336], [1.614, 1.537, 12.375], [-2.763, 3.394, 12.413], [0.015, 3.712, 12.565], [-3.953, 5.176, 13.53], [-0.853, 7.811, 13.551], [-3.208, 1.071, 13.581], [-0.718, 1.881, 14.278], [-4.738, 2.988, 14.319], [4.658, 4.704, 14.662], [2.128, 3.969, 14.634], [0.692, 6.069, 14.824], [-1.71, 5.26, 14.651], [-0.838, 7.965, 15.866], [3.136, 6.56, 15.88], [-3.969, 5.246, 15.921], [-0.044, 3.843, 15.845], [-4.759, 2.963, 16.939], [-0.801, 1.624, 16.937], [1.643, 2.377, 17.021], [-2.272, 3.728, 17.026], [0.675, 5.986, 17.383], [4.638, 4.626, 17.334], [-0.783, 8.086, 18.21], [3.153, 6.713, 18.206], [-3.976, 5.166, 18.34], [-0.054, 3.804, 18.385], [2.367, 4.518, 19.2], [-1.524, 5.879, 19.207], [-4.819, 2.752, 19.533], [-0.898, 1.364, 19.556], [1.569, 2.111, 19.618], [-2.359, 3.481, 19.657], [-3.911, 5.37, 20.672], [-0.014, 3.854, 20.763], [-0.752, 7.97, 20.636], [3.079, 6.621, 20.614]]}}], "run_times": ["structure search with the learned potential PET-MAD, 2 runs (177 to 182 atoms): 874 to 1,022 s each on 16 vCPUs (AMD EPYC).", "r²SCAN relaxation in our DFT code, 2 runs (177 to 182 atoms): 362 to 428 s each on 16 vCPUs (AMD EPYC, Intel Xeon).", "r²SCAN single point in our DFT code (182 atoms): 1,388 s on 16 vCPUs (AMD EPYC).", "r²SCAN single point in our DFT code (177 atoms): 226 s on 16 vCPUs (AMD EPYC)."]}